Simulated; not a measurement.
{"fragment": "cyclo[CH2CH2CHCHCH]", "formula": "C5H7", "face": "Mo(321)", "about": "Part of a network of reactions for the thermal atomic layer deposition of Mo on itself. The slab was cut from the crystal at rev-vdW-DF2's lattice (a = 3.149 Å), and is 8.2 Å thick, with its lowest 45% of atoms held. It has narrow (110) terraces, between close-packed steps. In rev-vdW-DF2's tests of this slab with Cl, CO and an adatom, a finer k-mesh than the energies' moved an energy of adsorption by up to 0.02 eV (0.9%), a wider cell (where the site was the same) by 0.010 eV (0.5%), and more held layers by 0.007 eV (0.4%), where the percentages are of those energies' mean size.", "method": "Plane-wave PAW DFT. rev-vdW-DF2 made the structures and vibrations, from starts that learned potentials proposed, and r²SCAN+rVV10, optB88-vdW and RPBE are single points on those structures. optB88-vdW is close kin to rev-vdW-DF2, so their agreement shows little, and RPBE has no dispersion, so it binds large fragments too weakly. A star marks what is adsorbed. Each fragment is alone in its cell on a clean face, where a film that grows is crowded and rough. Energies are electronic, with no zero-point energy unless they say so. The slab is Mo66, with its lowest 30 atoms held, in a cell of 1.11 nm² by 25 Å, with a dipole correction. Its k-mesh is 2×2 shifted for structures and 3×3 for energies, which are extrapolated from a Gaussian smearing of 0.2 eV. Each energy had a search for lower electronic states. rev-vdW-DF2's also tested for a magnet, and the other methods have spin only where it found one. Free molecules and solids were relaxed in rev-vdW-DF2 too, in cells and meshes of their own, and each method has one cutoff for them and the slab. Atoms count as bonded within 1.22 times the sum of their covalent radii plus 0.1 Å, and hollows of different stacking aren't told apart. Wavenumbers are with the slab held still, so by the reduced mass the stretch of a bond to one of its atoms is too low, by up to about half where that atom is much the lighter.", "search": "The learned potential PET-MAD relaxed 112 starts, which were made by docking it at random sites. It then tried 96 changes to the lowest. Another learned potential relaxed 144 more starts. DFT relaxed 5 of the proposed structures.", "known_errors": ["Against 9 binding energies of H, O and small molecules on Ru, Rh and Ir, derived from measurements, the mean absolute error was 0.33 eV (29% of the mean size) in rev-vdW-DF2, 0.49 (43%) in r²SCAN+rVV10, 0.33 (29%) in optB88-vdW and 0.29 (25%) in RPBE. In rev-vdW-DF2, all of them were too strong. RPBE's error is mostly that of NH₃ and two alkanes, which it binds too weakly or not at all. In rev-vdW-DF2, 7 differences between them of over 0.2 eV (0.61 on average) were 25% off, and 100% had the right sign. So rev-vdW-DF2 missed our pass mark (0.2 eV and 25%, with differences under 50% off and 85% right in sign). Trends between faces are barely tested. No measured case had a halogen, a precursor or a large ligand, or was on Mo or a compound.", "A random 75 early fragments were searched again, about three times as hard and from another seed. In rev-vdW-DF2 that found a state over 0.1 eV lower (3% of a mean formation energy) in 6 of them, by at most 0.8 eV. The larger ones among them had had about 50 to 65 starts on PET-MAD, where later ones have 112."], "first_starts_that_became_something_else_on_PET-MAD": {"cyclo[CCH2CH2CHCH]* + H*": 8}, "formation_energy_eV": {"reaction": "5 CH4(g) → cyclo[CH2CH2CHCHCH]* + 6.5 H2(g)", "rev-vdW-DF2": 3.09, "r²SCAN+rVV10": 3.46, "optB88-vdW": 3.15, "RPBE": 4.69, "range": "1.60 eV, 44% of their mean size (0.37 eV without RPBE)", "signs": "agree"}, "in_rev-vdW-DF2": {"bonded": "C to 1 Mo; C to 2 Mo (×2)", "bonds_to_the_slab_Å": {"C1–Mo(s)": [2.21], "C3–Mo(s)": [2.3, 2.54], "C11–Mo(s)": [2.28, 2.5]}, "own_bonds_Å": {"C1–C3": 1.46, "C3–C5": 1.54, "C5–C8": 1.56, "C1–C11": 1.46, "C8–C11": 1.54}, "bader_charge_e": -0.68, "bader_charges_e": {"C1": -0.18, "C3": -0.31, "C5": 0.03, "C8": 0.03, "C11": -0.31}, "work_function_eV": {"clean": 4.45, "with_it": 4.0}, "d_band_centre_of_the_bonded_atoms_when_clean_eV": -0.15, "largest_move_of_a_slab_atom_Å": 0.09, "wavenumbers_cm-1": "52 79 118 183 191 315 364 535 660 682 701 793 814 860 880 917 954 981 1002 1011 1126 1177 1180 1200 1237 1286 1312 1424 1437 2805 2863 2914 2925 2956 2971 3092", "poses_and_their_eV_above_it_on_the_structures_mesh": [["C to 1 Mo; C to 2 Mo (×2)", 0.0], ["C to 3 Mo (×2); H to 1 Mo (×3); C to 1 Mo (×2)", 0.25], ["C to 2 Mo (×3); C to 1 Mo; H to 1 Mo", 0.37]], "structure_Å": "C1 0.00 0.00 2.14; H2 -0.72 -0.81 2.30; C3 -0.31 1.42 2.09; H4 -1.33 1.74 2.39; C5 0.90 2.17 2.70; H6 0.68 2.44 3.74; H7 1.14 3.10 2.16; C8 2.07 1.14 2.63; H9 2.91 1.52 2.03; H10 2.46 0.93 3.64; C11 1.45 -0.14 2.04; H12 1.89 -1.12 2.31; Mo(s) 0.53 0.64 0.09; Mo(s) -1.41 2.51 0.08; Mo(s) 2.51 -1.22 0.06"}, "run_times": ["a search for a fragment's poses with the learned potential PET-MAD (78 atoms): 818 s on 16 vCPUs (Intel Xeon).", "relaxations with a learned potential, and not DFT (78 atoms): 26 s on one shared H100.", "rev-vdW-DF2 relaxation of a slab, 6 runs (66 to 78 atoms): 29 to 315 s each on 16 vCPUs (AMD EPYC, Intel Xeon).", "rev-vdW-DF2 single point on a slab, with a search for lower electronic states, 3 runs (66 to 78 atoms): 16 to 579 s each on 16 vCPUs (AMD EPYC, Intel Xeon).", "r²SCAN+rVV10 single point on a slab, with a search for lower electronic states, 2 runs (66 to 78 atoms): 117 to 192 s each on 16 vCPUs (AMD EPYC).", "optB88-vdW single point on a slab, with a search for lower electronic states, 2 runs (66 to 78 atoms): 36 to 234 s each on 16 vCPUs (AMD EPYC, Intel Xeon).", "RPBE single point on a slab, with a search for lower electronic states, 2 runs (66 to 78 atoms): 34 to 153 s each on 16 vCPUs (AMD EPYC, Intel Xeon).", "rev-vdW-DF2 force constants of an adsorbate by finite differences in the DFT code, 2 runs (78 atoms): 881 to 1,697 s each on 16 vCPUs (Intel Xeon)."]}